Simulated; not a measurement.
{"formula": "KSmF4", "space_group": "Pnma", "property": "surface energy and band edges", "of": {"face": "(1 0 2)", "termination": "F, with KF at 0.28 Å beneath it as cut"}, "method": {"name": "r²SCAN on a slab, with HSE06 for the band edges that are marked so", "program": "our DFT code", "known_error": "In our tests on ten faces, ionisation energies were on average 0.4 eV off in HSE06 and 0.8 in r²SCAN, and up to 1.1 and 1.7 too low (MgO), and seven faces' affinities 0.3 and 0.4 eV off on average, and up to 0.9 and 1.2; the surface energy is untested."}, "notes": ["The band edges are the crystal's own, and leave out the face's states in the gap.", "The cut breaks 22.1 K–F (2.58 to 3.27 Å) and 5.5 Sm–F (2.37 to 2.39 Å) bonds per nm², for the two new faces together.", "The band edges leave out the 4f levels of Sm, which may really lie in the gap and set the ionisation energy or the affinity.", "The slab is bare and stoichiometric. A learned potential (PET-OMat) chose its cut and starting positions, from which r²SCAN relaxed it, with its middle held. A reconstruction may have been missed.", "The remaining notes are on the crystal's structure and ground state.", "Sm is calculated as trivalent, with its 4f electrons held in the core, so their moment and levels are left out. Its PAW file is pslibrary's, regenerated with an added f projector that was set by agreement with VASP.", "Sm's empty 4f level may really lie below the conduction band, and narrow the gap.", "The gap in r²SCAN is usually too narrow, unless a real 4f level lies inside it."], "caution": "Some of these results are doubtful; see the notes after them.", "structure": {"cell": {"a": 6.154, "b": 3.673, "c": 15.447}, "sites": [["K", "4c", 0.2226, 0.25, 0.2024], ["Sm", "4c", 0.2514, 0.25, 0.9401], ["F", "4c", 0.0045, 0.25, 0.058], ["F", "4c", 0.0913, 0.25, 0.8082], ["F", "4c", 0.1045, 0.25, 0.3669], ["F", "4c", 0.1357, 0.25, 0.5367]], "relaxed_in": "r²SCAN", "starting_structure": "a measured one from the Crystallography Open Database", "slab": {"atoms": 120, "thickness_A": 24.1, "surface_cell": {"a": 3.67, "b": 19.75, "gamma": 90.0}}}, "values": {"surface_energy_J_per_m2": 0.57, "ionisation_energy_eV": 7.88, "electron_affinity_eV": -0.31, "ionisation_energy_hse06_eV": 8.97, "electron_affinity_hse06_eV": -0.56, "gap_at_face_eV": 6.65, "filled_surface_states_above_valence_top_eV": 0.52, "empty_surface_states_below_conduction_bottom_eV": 1.02, "tensile_surface_stress_averaged_over_directions_N_per_m": 0.1, "outer_atoms_move_out_from_slab_middle_A": {"F": -0.18}}, "ground_state": {"method": "r²SCAN", "program": "our DFT code", "energy_above_hull_meV_per_atom": 0, "magnetic_order_without_4f_moments": "none"}, "notes_on_the_results": {"notes": ["Relaxing forms new K–F bonds of 2.56 Å in place of severed ones.", "It moves F atoms by up to 2.1 Å, so the values are of a face that has rearranged, and may no longer end as it was cut.", "The lowest of the face's empty states lies only 0.71 eV under the vacuum level, and so may reach well outside the face.", "The gap is wider than any in our tests, so the band edges may be off by more than in those.", "The remaining notes are on the crystal's structure and ground state.", "Learned potentials relaxed some other structures of this formula and put them higher, and DFT didn't calculate them, so one may still be lower."]}, "run_times": {"this_property": ["The learned potential PET-OMat, first guess at the structure, which DFT may not use (24 atoms): 14 s on 4 vCPUs (AMD EPYC).", "The learned potential PET-OMat, screening and relaxations of candidate slabs, 4 runs: from 2.1 min (at most 128 atoms, 1 face) to 10 min (at most 128 atoms, 15 faces) on 16 vCPUs, summing to 21 min.", "Our DFT code, r²SCAN relaxation in a fixed cell, 6 runs (cell with vacuum): from 20 s (24 atoms, 15 k-points, 5 steps) to 99 s (120 atoms, 5 k-points, 5 steps) on 16 vCPUs (Intel Xeon), summing to 4.5 min.", "Our DFT code, r²SCAN single point, 6 runs: from 21 s (24 atoms, 8 k-points, cell with vacuum) to 58 s (48 atoms, 4 k-points, cell with vacuum) on 4 vCPUs (Intel Xeon), summing to 4.1 min.", "Our DFT code, r²SCAN single point, 6 runs (cell with vacuum): from 21 s (72 atoms, 4 k-points) to 1.9 min (120 atoms, 12 k-points) on 16 vCPUs (Intel Xeon), summing to 5.3 min.", "Our DFT code, r²SCAN single point with band energies, 3 runs (cell with vacuum): from 1.7 min (48 atoms, 24 k-points, bands at 26 k-points) to 4.5 min (120 atoms, 12 k-points, bands at 15 k-points) on 16 vCPUs (Intel Xeon), summing to 8.0 min.", "Our DFT code, r²SCAN single point with band energies, 2 runs (24 atoms, bands at 1 k-point): 14 s (18 k-points) and 21 s (24 k-points) on 4 vCPUs (Intel Xeon).", "Our DFT code, HSE06 single point with band energies (24 atoms, 18 k-points, bands at 2 k-points): 1.8 min on 16 vCPUs (Intel Xeon).", "Our DFT code, HSE06 single point, 3 runs (cell with vacuum): from 3.3 min (24 atoms, 8 k-points) to 3.7 h (72 atoms, 4 k-points) on 16 vCPUs (Intel Xeon), summing to 4.1 h.", "Together these used 77 vCPU-hours.", "These runs were for 3 cuts of its faces together."]}}